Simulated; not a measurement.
{"formula": "Ni4AlGe3", "space_group": "Cm", "property": "orbital make-up of the electronic states", "method": {"name": "r²SCAN, with Löwdin's projections of the states", "program": "our DFT code", "known_error": "In our tests on 61 crystals, our DFT code and VASP agreed within 0.05 eV on a centre and 1 point on a share nine times in ten, but another choice of orbitals often changes a share by 10 to 60% of itself, and typically moves a centre by 0.1 eV, or by 0.3 for an early metal's d and 0.7 for a metal's p."}, "notes": ["Our DFT code projects the states on free atoms' orbitals, made orthogonal by Löwdin's method, and our own script averages over energy, so counts and shares are approximate.", "A shell's centre is the mean energy of the middle 80% of its filled states, over all its element's atoms, and its marks are the means around their 10% and 90% points. Its count includes its share of the bonds, so a formally empty shell has one too.", "Energies are from the Fermi level, and states are counted down to −12 eV, or −17 for Al 3p, Ge 4s and Ge 4p. A shell may have gaps between its marks, so its centre is a mean and needn't be a level. Weight in a distant band can pull a mark far out, and the centre too.", "Densities of states are of both spins, and are converged to about 5%, except beside narrow peaks and in dips. Those at the Fermi level are averaged over about 0.1 eV, so beside a steep edge they take in its tail.", "The rest of the states lies in shells that aren't named, such as most elements' outer s, or in no orbital, as between the atoms. Most metals' empty p shells aren't projected on, so their neighbours' counts and shares take in part of that weight."], "structure": {"cell": {"a": 11.551, "b": 3.847, "c": 4.839, "beta": 102.06}, "sites": [["Ni", "2a", 0, 0, 0], ["Ni", "2a", 0.0015, 0, 0.5015], ["Ni", "2a", 0.2052, 0, 0.3347], ["Ni", "2a", 0.7913, 0, 0.6722], ["Al", "2a", 0.4224, 0, 0.6981], ["Ge", "2a", 0.1858, 0, 0.8296], ["Ge", "2a", 0.5668, 0, 0.2904], ["Ge", "2a", 0.8147, 0, 0.1807]], "relaxed_in": "r²SCAN", "starting_structure": "a calculated one, made by putting other elements into a structure from the Materials Project or the Crystallography Open Database and relaxing it with the learned potential PET-OMat"}, "values": {"filled_shells": {"Ni 3d": {"electrons_per_atom": 8.9, "centre_eV": -2.35, "lower_mark_eV": -4.2, "upper_mark_eV": -1.0}, "Al 3p": {"electrons_per_atom": 2.2, "centre_eV": -4.31, "lower_mark_eV": -10.1, "upper_mark_eV": -1.0}, "Ge 4s": {"electrons_per_atom": 1.5, "centre_eV": -9.23, "lower_mark_eV": -11.9, "upper_mark_eV": -4.0}, "Ge 4p": {"electrons_per_atom": 2.9, "centre_eV": -4.25, "lower_mark_eV": -8.3, "upper_mark_eV": -1.1}}, "states_at_the_fermi_level_per_eV_per_atom": 0.46, "mean_states_per_eV_per_atom_in_ranges_from_the_fermi_level": {"−1.5 to 0 eV": 0.88, "−0.3 to 0 eV": 0.59, "0 to 0.3 eV": 0.37, "0 to 1.5 eV": 0.31}, "shares_at_the_fermi_level_percent": {"Ni 3d": 60, "Ge 4p": 26, "Al 3p": 5, "Ge 4s": 4, "the rest": 6}, "states_at_the_fermi_level_per_eV_per_atom_of_its_element": {"Ni 3d": 0.55, "Al 3p": 0.19, "Ge 4s": 0.046, "Ge 4p": 0.31}}, "ground_state": {"method": "r²SCAN", "program": "our DFT code", "energy_above_hull_meV_per_atom": 51, "magnetic_order": "none"}, "notes_on_the_results": {"notes": ["Within 1.5 eV of the Fermi level the density of states, per eV and atom and averaged over about 0.1 eV, is highest (1.88) at −1.40 eV. Within 1.5 eV of the Fermi level it is lowest (0.25) at +0.70 eV."]}, "run_times": {"this_property": ["Our DFT code, r²SCAN single point with density of states (8 atoms, 800 k-points, 4,536-point k-mesh for the density of states): 74 s on 16 vCPUs (AMD EPYC)."]}}